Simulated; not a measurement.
{"formula": "Tl2Ca2US6", "space_group": "C2/m", "property": "effective masses", "method": {"name": "r²SCAN+rVV10 without spin–orbit coupling or phonons, as the bare bands' conductivity masses, averaged over each edge's carriers at 300 K", "program": "The DFT code and BoltzTraP2 26.3.1"}, "notes": ["A carrier's mass is the harmonic mean over directions.", "The distance to the next band is the least at one k-point, among the states within 0.1 eV of the edge.", "A density-of-states mass gives the effective density of states at 300 K, and can lie under the conductivity mass where a band isn't parabolic.", "Values are capped at 50 mₑ. A heavier mass is only rough, and the interpolation's noise can make it far too light.", "In reality an actinide's 5f bands are much changed by spin–orbit coupling and by correlation, which are left out, so the figures for any edge that is made of them are only a rough guide.", "Coordinates of k are in the reciprocal axes of the conventional cell.", "The remaining notes are on the crystal's structure and ground state.", "Without spin–orbit coupling, a narrow gap in r²SCAN+rVV10 of a compound of Sb, Te, Hg or Tl can be too wide as well as too narrow.", "With spin–orbit coupling a gap in r²SCAN+rVV10 is usually too narrow, so it needn't be nearer the real one than the gap without."], "caution": "Some of these results are doubtful; see the notes after them.", "values": {"electron_mass_mₑ": "over 50", "electron_masses_by_direction_mₑ": {"along b": "over 50", "at 7° from a": "over 50", "at 7° from the normal to the ab plane": "over 50"}, "electron_density_of_states_mass_mₑ": 24, "effective_density_of_conduction_states_at_300_K_per_cm3": 3e+21, "conduction_bottom_at": "zone-boundary point k = (0, 1, 0.5)", "distance_to_the_next_conduction_band_eV": 0.21, "hole_mass_mₑ": 1.4, "hole_masses_by_direction_mₑ": {"at 15° from c": 0.78, "along b": 1.6, "at 15° from the normal to the bc plane": 4.0}, "hole_density_of_states_mass_mₑ": 3.1, "effective_density_of_valence_states_at_300_K_per_cm3": 1.3e+20, "valence_top_at": "near k = (0.01, 0.58, −0.48)", "distance_to_the_next_valence_band_eV": 0.12}, "structure": {"cell": {"a": 6.944, "b": 11.933, "c": 7.691, "beta": 108.1}, "sites": [["Tl", "4g", 0, 0.1724, 0], ["Ca", "4h", 0, 0.334, 0.5], ["U", "2c", 0, 0, 0.5], ["S", "4i", 0.2321, 0, 0.2963], ["S", "8j", 0.2201, 0.1525, 0.6988]], "relaxed_in": "r²SCAN+rVV10", "starting_structure": "a calculated one from the Alexandria database"}, "ground_state": {"method": "r²SCAN+rVV10", "program": "dft", "energy_above_hull_meV_per_atom": 60, "magnetic_order": "none"}, "notes_on_the_results": {"notes": ["Electrons, whose edge lies at the zone-boundary point k = (0, 1, 0.5): 120 mₑ along b, 210 at 7° from a and 710 at 7° from the normal to the ab plane, with a harmonic mean of 210. Their density-of-states mass, with all bands and valleys, is 24.3 mₑ. At the edge's own wavevector, the next band lies 0.39 eV higher. Among the states within 0.1 eV of the edge, that vertical distance falls to about 0.21 eV.", "The gap of these bands, 1.15 eV, is well under HSE06's with spin–orbit coupling, 2.01, so their edges may be other states than the real ones, or have other shapes."], "on_the_method": {"known_error": "We have no test on bands as narrow as its electrons', whose masses depend strongly on the functional, and whose real carriers often hop as small polarons."}}, "run_times": {"this_property": ["r²SCAN+rVV10 single point with band energies, 6 runs (11 atoms, 32 k-points): from 7 s (bands at 35 k-points) to 18 s (bands at 320 k-points) on 16 vCPUs (AMD EPYC), summing to 70 s.", "r²SCAN+rVV10 single point with band energies (11 atoms, 32 k-points, bands at 1 k-point): 20 s on 4 vCPUs (Intel Xeon).", "BoltzTraP2, band interpolation and Boltzmann transport (11 atoms, 7 bands, 607 irreducible k-points): 30 s on 4 vCPUs (AMD EPYC).", "Together these used 22 vCPU-minutes."]}}